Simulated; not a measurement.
{"formula": "Li3Mg2WO6", "space_group": "C2/m", "property": "electric field gradients and quadrupole couplings", "method": {"name": "r²SCAN+U (U = 3 eV on W)", "program": "dft", "known_error": "In our tests on 74 crystals, none a known magnet or with a U, 83 quadrupole couplings lay typically 10% from the measured ones, but small ones can be far off, and in four salts with nearly degenerate d orbitals Fe's Mössbauer splittings were mostly 1.6 to 3 times too large."}, "notes": ["The gradients are for atoms at rest. Vzz is the tensor's principal value of largest size. A coupling is the size of eQVzz/h, for the isotope's tabulated quadrupole moment Q (Stone, IAEA, INDC(NDS)-0833, 2021). A site's number counts its element's sites in the structure's order.", "Spin–orbit coupling is left out, which can move the gradients at and beside W. In our tests it moved some heavy elements' by next to nothing, and Bi's in Bi₂Se₃ by over half.", "We haven't compared a gradient at W with measurement, so the known error doesn't cover it.", "The gradients are those of the magnetic state, whose order, uneven filling of the orbitals or slight distortion can give a site a gradient or an asymmetry that the structure's symmetry forbids. Where it makes a site's atoms differ, the largest is given. An NQR line leaves out the hyperfine field of that order, which would split it.", "The remaining notes are on the crystal's structure and ground state.", "The gap in r²SCAN+U may be too narrow, but a U on Mo or W can also open a gap in a crystal that is really a metal.", "The magnetic orders were compared without spin–orbit coupling, which is strong on W, and can change which is lowest.", "r²SCAN+U can choose the wrong magnetic order, or give one to a crystal that really has none.", "A U can give moments to a compound with one d electron that really has none, as it does the metal SrVO₃, and VO₂, whose ions really pair."], "caution": "Some of these results are doubtful; see the notes after them.", "values": {"sites": {"Li1": {"Vzz_1e21_V_per_m2": 0.112, "asymmetry": 0.51, "isotope": "7Li", "quadrupole_coupling_size_MHz": 0.108, "highest_NQR_line_MHz": 0.056}, "Li2": {"Vzz_1e21_V_per_m2": -0.09, "asymmetry": 0.6, "isotope": "7Li", "quadrupole_coupling_size_MHz": 0.087, "highest_NQR_line_MHz": 0.046}, "Mg": {"Vzz_1e21_V_per_m2": 0.42, "asymmetry": 0.89, "Vzz_axis": "at 49° to its shortest bond (to O)", "isotope": "25Mg", "quadrupole_coupling_size_MHz": 2.01, "highest_NQR_line_MHz": 0.542}, "W": {"Vzz_1e21_V_per_m2": 7.42, "asymmetry": 0.41}, "O1": {"Vzz_1e21_V_per_m2": -0.55, "asymmetry": 0.75, "isotope": "17O", "quadrupole_coupling_size_MHz": 0.337, "highest_NQR_line_MHz": 0.093}, "O2": {"Vzz_1e21_V_per_m2": 3.07, "asymmetry": 0.89, "isotope": "17O", "quadrupole_coupling_size_MHz": 1.9, "highest_NQR_line_MHz": 0.512}}}, "structure": {"cell": {"a": 5.134, "b": 9.052, "c": 5.092, "beta": 108.87}, "sites": [["Li", "2a", 0, 0, 0], ["Li", "4g", 0, 0.3185, 0], ["Mg", "4h", 0, 0.1702, 0.5], ["W", "2d", 0, 0.5, 0.5], ["O", "4i", 0.2586, 0, 0.7194], ["O", "8j", 0.2372, 0.338, 0.7338]], "relaxed_in": "r²SCAN+U (U = 3 eV on W)", "starting_structure": "a calculated one from the Alexandria database"}, "ground_state": {"method": "r²SCAN+U", "program": "dft", "energy_above_hull_meV_per_atom": 48, "magnetic_order": "antiferromagnetic"}, "notes_on_the_results": {"notes": ["Where the asymmetry is near 1, Vzz's sign and axis say little.", "The remaining notes are on the crystal's structure and ground state.", "The lowest calculated mixture of competing phases rests on the fitted energy of W, with which that metal's compounds are usually off by 0.1 eV for each of its atoms, and seldom by over 0.3. Alloys and other metal-rich compounds of W are left out in r²SCAN+U, and one of them might lower the mixture.", "The electrons with a U may settle in several states, and this is the lowest that a search found in this cell."]}, "run_times": {"this_property": ["r²SCAN+U single point with electric field gradients (24 atoms, 192 k-points, spin-polarised): 30 s on 16 vCPUs (Intel Xeon)."]}}